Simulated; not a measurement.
{"formula": "Cs3AsS4", "space_group": "Pnma", "property": "point defect", "of": {"defect": "interstitial Cs"}, "method": {"name": "DD-RSH-CAM supercell at one k-point, with the atoms held where r²SCAN+rVV10 left them after a search in PBEsol, and corrected for its size", "program": "VASP 6.6.1, with our DFT code for the band gap and the permittivities, and pydefect 0.10.1 for the correction"}, "notes": ["Charges from +1 to −1 were calculated, in a supercell of 64 atoms whose images lie 13.7 Å apart. There, at one mean-value k-point, away from Γ, VASP relaxed seven defect structures with PBEsol, and then, with r²SCAN+rVV10, the best at each charge that the defect held. A relaxation stops, often at its first step in the second functional, once it is predicted to gain under 4 meV more in the first or 8 meV in the second, and that gain is counted. One that runs out of steps may have up to 50 meV left. The size correction (after Kumagai and Oba) uses a static permittivity of 6.5 to 8.5 by axis.", "Only its likeliest places were calculated, so a lower one may have been missed. Only the nearest neighbours are listed, so longer bonds may be left out.", "The remaining notes are on the crystal's structure and ground state.", "The gap in r²SCAN+rVV10 is typically 20 to 30% too narrow, by our tests."], "caution": "Some of these results are doubtful; see the notes after them.", "values": {"host_band_gap_eV": 4.83, "stable_charges": [1], "further_charges_may_be_stable": true, "transition_levels": []}, "structure": {"cell": {"a": 9.691, "b": 11.579, "c": 9.68}, "sites": [["Cs", "4c", 0.1577, 0.25, 0.0938], ["Cs", "8d", 0.0373, 0.5391, 0.2956], ["As", "4c", 0.2255, 0.25, 0.522], ["S", "4c", 0.018, 0.25, 0.4343], ["S", "4c", 0.2129, 0.25, 0.746], ["S", "8d", 0.1682, 0.5948, 0.9551]], "relaxed_in": "r²SCAN+rVV10", "starting_structure": "a calculated one from the Alexandria database"}, "ground_state": {"method": "r²SCAN+rVV10", "program": "our DFT code", "energy_above_hull_meV_per_atom": 0, "magnetic_order": "none"}, "notes_on_the_results": {"notes": ["VASP then ran DD-RSH-CAM on two of the defect's structures and on the perfect cell, with the atoms held. Those are the states that were stable in r²SCAN or might become so, and the hybrid hasn't tested any other charge. The valence-band top is the perfect cell's highest level, moved by r²SCAN's step from its k-point to the true top, and the gap of 4.8 eV is DD-RSH-CAM's by our DFT code. DD-RSH-CAM's share of exact exchange falls from 100% at short range to 28% at long range, which is the inverse of the crystal's electronic permittivity, and is half way between at 0.4 Å.", "The study in r²SCAN has these doubts. A charge more negative than 0 would be unusual for this defect, and isn't counted. Whether a charge more negative than +1 is stable isn't known, since that turns on an energy that this method can't give. The hybrid ran only on its structures, so a level beside a charge of −1 isn't settled here either.", "As the Fermi level rises through the gap, the defect's charge seems to go from +1 to −1. (+1/−1) isn't settled: at a charge of 0, the search for a trapped electron found only one that has at most a quarter of its orbital on any one atom, and whose depth this method can't give. Such a carrier can still be a small polaron that one atom shares with its neighbours. By r²SCAN or r²SCAN+rVV10, with the self-interaction taken out, most that we examined had over two thirds of their orbital on seven atoms. Whatever that state's energy, the charges +1 and −1 cross 3.88 eV above the valence-band top and 0.94 eV below the conduction-band bottom, so the donor level is at least that deep. The charge of −1 may not be stable at all, since the state at a charge of 0 may lie lower.", "Counting from the valence-band top, the study from r²SCAN+rVV10's energies, in HSE06's gap of 3.5 eV, has (+1/−1) unsettled at 2.77 eV. Not all of that study's levels are settled.", "At a charge of +1, it has 6 S at 3.26 to 3.92 Å, 4 Cs at 3.43 to 3.87 Å and 1 As at 3.89 Å, and one Cs atom has moved 1.2 Å away from it. At a charge of −1, it has 5 S at 3.15 to 3.77 Å and 4 Cs at 3.49 to 3.73 Å, and 2 S atoms have moved 1.1 to 1.3 Å away from it.", "At a charge of −1, DD-RSH-CAM leaves a force of 1.3 eV/Å, net of any in the perfect cell, on an atom, so that state might gain up to some tenths of an eV by relaxing.", "At a charge of −1 the defect has more electrons than its kind usually holds. The extra electrons may be trapped on the host's atoms beside it, and no run shows whether they would be lower if trapped far away."], "on_the_method": {"known_error": "This sort of defect wasn't checked systematically, but donors' levels deeper than 0.1 eV were 0.4 eV from measured ones on average, and anion vacancies' 0.2 eV."}}, "run_times": {"this_property": ["Our DFT code, r²SCAN DFPT permittivity and Born charges with their ground state (32 atoms, 3×3×3 k-mesh, further k-points of its own for the field's response): 87 s on 16 vCPUs (Intel Xeon).", "Our DFT code, RPA@r²SCAN dielectric matrix at one q-point with its ground state (32 atoms, 1 k-point, 4,531 empty bands, 100 eV screening cutoff): 11 min on 16 vCPUs (Intel Xeon).", "Our DFT code, DD-RSH-CAM single point (32 atoms, 4 k-points): 2.4 min on 32 vCPUs (Intel Xeon).", "Our DFT code, r²SCAN single point (32 atoms, 8 k-points): 21 s on 4 vCPUs (Intel Xeon).", "Our DFT code, r²SCAN single point (32 atoms, 36 k-points): 8 s on 16 vCPUs (AMD EPYC).", "Our DFT code, r²SCAN single point with band energies, 3 runs (32 atoms): from 9 s (3×3×3 k-mesh, bands at 4 k-points) to 41 s (8 k-points, bands at 46 k-points) on 16 vCPUs, summing to 64 s.", "Our DFT code, HSE06 single point (32 atoms, 4 k-points): 92 s on 32 vCPUs (Intel Xeon).", "Our DFT code, r²SCAN DFPT Γ-point phonons, permittivity and Born charges with their ground state (32 atoms, 3×3×3 k-mesh, further k-points of its own for the field's response): 3.9 min on 16 vCPUs (Intel Xeon).", "pydefect, finite-size charge corrections, 14 runs: 2 to 5 s each on 4 vCPUs (AMD EPYC), summing to 39 s.", "Its runs, timed or not, include those on the perfect crystal, and the semilocal search for the defect's structures."]}}